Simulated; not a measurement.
{"formula": "BiSb3Te6", "space_group": "P2_1/m", "property": "electronic permittivity and Born charges", "method": {"name": "HSE06 perturbation theory, with the ions held, on the structure from r²SCAN+rVV10", "program": "dft", "known_error": "In our tests of HSE06 on 19 crystals without moments, the electronic permittivity was typically 2% from the measured one, and at worst 35% too low."}, "notes": ["The structure's stability wasn't tested in HSE06.", "The remaining notes are on the crystal's structure and ground state.", "Without spin–orbit coupling, the gap in r²SCAN+rVV10 of a compound of Pb, Bi or Po can be far wider than the real one, as it is in PbTe and Bi₂Te₃.", "With spin–orbit coupling a gap in r²SCAN+rVV10 is usually too narrow, so it needn't be nearer the real one than the gap without."], "caution": "Some of these results are doubtful; see the notes after them.", "values": {"electronic_permittivity": null, "refractive_index": null, "principal_refractive_indices": null, "birefringence": null, "reflectance_below_the_gap": null, "electronic_polarisability_Å3_per_formula_unit": null, "electronic_permittivity_tensor": null, "born_charges_e": null}, "structure": {"cell": {"a": 12.607, "b": 4.279, "c": 13.454, "beta": 106.85}, "sites": [["Bi", "2e", 0.1698, 0.25, 0.4765], ["Sb", "2e", 0.3565, 0.25, 0.9419], ["Sb", "2e", 0.5819, 0.25, 0.6393], ["Sb", "2e", 0.9349, 0.25, 0.1613], ["Te", "2e", 0.1313, 0.25, 0.9904], ["Te", "2e", 0.2493, 0.25, 0.2864], ["Te", "2e", 0.5726, 0.25, 0.8914], ["Te", "2e", 0.6163, 0.25, 0.4386], ["Te", "2e", 0.7408, 0.25, 0.226], ["Te", "2e", 0.9927, 0.25, 0.6297]], "relaxed_in": "r²SCAN+rVV10", "starting_structure": "a calculated one from the Alexandria database"}, "ground_state": {"method": "r²SCAN+rVV10", "program": "dft", "energy_above_hull_meV_per_atom": 38, "magnetic_order": "none"}, "notes_on_the_results": {"notes": ["Those differ slightly, which adds to the error of any difference between the runs, and can by itself fail a check.", "The numbers that follow are only as calculated, and are too unsure to count as results. The response to a field didn't converge with the k-points of our usual mesh, and no finer one was run.", "Electronic permittivity ε∞, with the ions held: 20.94 along b, and from 14.19 to 18.77 in the plane of a and c, with a mean of 17.97. Well below the gap and above the vibrations, the mean gives a refractive index of 4.239, and the birefringence is 0.809.", "Born charges in e, as means over directions, with their range over an element's sites: Bi +6.11, Sb +3.51 to +5.62, Te −4.42 to −2.48.", "Where the gap without exact exchange is narrow or closed, as it is here, HSE06's electronic permittivity can be far off.", "Spin–orbit coupling closes the gap in r²SCAN+rVV10, so these values, which leave it out, may be far off.", "The remaining notes are on the crystal's structure and ground state.", "The crystal lies 38 meV per atom above another structure of this formula, one from the Materials Project in space group Cm."]}, "run_times": {"this_property": ["HSE06 single point (20 atoms, 16 k-points): 45 s on 16 vCPUs (Intel Xeon).", "HSE06 DFPT permittivity and Born charges with their ground state (20 atoms, 16 k-points): 64 min on 32 vCPUs (Intel Xeon).", "r²SCAN DFPT permittivity and Born charges with their ground state (20 atoms, 16 k-points): 7.3 min on 16 vCPUs (Intel Xeon).", "r²SCAN DFPT permittivity and Born charges with their ground state (20 atoms, 56 k-points, 336-point k-mesh for the density and further k-points of its own for the field's response): 30 min on 32 vCPUs (Intel Xeon).", "Together these used 52 vCPU-hours."]}}